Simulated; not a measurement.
{"formula": "K3VBr6", "space_group": "R-3c", "property": "phonon spectrum", "method": {"name": "harmonic phonons by finite displacements in r²SCAN+U+rVV10", "program": "The DFT code for the forces and phonopy 4.13 for the interpolation, with our own scripts for the force constants and sums", "known_error": "In our tests of r²SCAN on magnetic insulators, mostly with a U, the highest optical frequency at Γ, without any longitudinal shift, was typically 1% from the measured one and at worst 35% (17 crystals), and the entropy, which lacks the spins' part, up to 22% too low (4)."}, "notes": ["The force constants are from frozen waves at 4 distinct wavevectors, on a superlattice that is at least 17 Å across.", "The LO–TO splitting is from Born charges and ε∞ found by perturbation theory with PBEsol+U, on the crystal as relaxed in PBEsol+U, with a U of 2.4 eV on V, so the longitudinal modes and the highest frequency are less sure than the rest.", "The optical frequencies at Γ are without the shift of the longitudinal modes.", "The sums over the modes are given whether or not the crystal survives to each temperature, and leave out anharmonicity, thermal expansion and the spins' part.", "An instability between the calculated wavevectors could be missed, as could a weak one to a uniform strain.", "The Debye temperature is that of a Debye spectrum with the same mean frequency, and can lie far from the usual one, which rests on the sound waves.", "The dispersion's lines are in the reciprocal axes of the conventional cell, and run from Γ up to the wave that doubles the primitive cell. A point with * is interpolated, which is least sure for the lowest branches, and can make a real mode imaginary. At ζ = 0 the longitudinal modes have their shift for that direction.", "Wavevectors q are in the reciprocal axes of the conventional cell.", "The remaining notes are on the crystal's structure and ground state.", "In our tests on five chlorides and bromides, the gap in r²SCAN with a U was up to 1.5 eV too narrow.", "r²SCAN+U+rVV10 can choose the wrong magnetic order, or give one to a crystal that really has none."], "caution": "The crystal's structure or ground state is in some doubt; see the notes after the results.", "structure": {"cell": {"a": 12.399, "c": 14.382}, "sites": [["K", "18e", 0.3774, 0, 0.25], ["V", "6b", 0, 0, 0], ["Br", "36f", 0.0291, 0.1806, 0.3957]], "relaxed_in": "r²SCAN+U+rVV10 (U = 1 eV on V)", "starting_structure": "a guess, made by putting other elements into another crystal's structure, and relaxing or resizing it with learned potentials"}, "values": {"has_imaginary_modes": false, "highest_frequency_cm-1": 268, "optical_frequencies_at_gamma_cm-1": [35, 35, 46, 52, 55, 56, 56, 58, 58, 64, 64, 73, 75, 75, 79, 81, 85, 86, 86, 91, 91, 94, 94, 100, 104, 104, 104, 108, 108, 109, 111, 111, 111, 111, 119, 119, 121, 123, 123, 128, 128, 138, 140, 140, 145, 145, 148, 148, 153, 174, 175, 220, 233, 240, 240, 250, 250], "highest_longitudinal_frequency_at_gamma_cm-1": 268, "frequencies_at_zone_boundary_cm-1": {"q = (0, 1/2, 1)": [24, 28, 31, 39, 41, 42, 44, 47, 49, 55, 58, 61, 64, 67, 75, 76, 82, 82, 83, 86, 89, 89, 90, 92, 93, 94, 94, 97, 100, 100, 104, 105, 107, 112, 113, 114, 115, 115, 118, 124, 125, 125, 127, 128, 130, 138, 144, 144, 144, 145, 156, 158, 175, 176, 229, 234, 243, 253, 258, 267], "q = (1/2, 0, 1/2)": [26, 26, 35, 35, 42, 42, 46, 46, 50, 50, 55, 55, 66, 66, 73, 73, 78, 78, 85, 85, 88, 88, 93, 93, 96, 96, 102, 102, 102, 102, 108, 108, 108, 108, 110, 110, 118, 118, 120, 120, 125, 125, 130, 130, 134, 134, 144, 144, 146, 146, 155, 155, 175, 175, 231, 231, 246, 246, 258, 258], "q = (0, 0, 3/2)": [37, 37, 37, 37, 44, 44, 49, 49, 49, 49, 49, 49, 73, 73, 73, 73, 84, 84, 86, 86, 86, 86, 92, 92, 95, 95, 95, 95, 96, 96, 104, 104, 108, 108, 108, 108, 123, 123, 123, 123, 124, 124, 128, 128, 128, 128, 145, 145, 145, 145, 152, 152, 176, 176, 240, 240, 256, 256, 256, 256]}, "dispersion_cm-1": {"(ζ, 0, 0)": {"ζ = 0": [0, 0, 0, 35, 35, 46, 52, 55, 56, 56, 58, 58, 64, 65, 73, 75, 76, 79, 81, 85, 86, 86, 91, 92, 94, 94, 100, 104, 105, 108, 108, 109, 111, 111, 111, 111, 114, 119, 121, 122, 123, 123, 127, 127, 138, 140, 140, 145, 148, 148, 153, 160, 174, 175, 220, 233, 240, 244, 250, 268], "ζ = 3/4*": [26, 28, 39, 39, 43, 43, 44, 45, 49, 49, 53, 58, 66, 73, 73, 75, 79, 81, 85, 86, 87, 88, 89, 91, 93, 97, 98, 99, 101, 102, 103, 104, 107, 107, 109, 113, 117, 120, 121, 122, 124, 125, 127, 127, 133, 135, 143, 144, 145, 146, 152, 157, 175, 176, 230, 238, 249, 250, 255, 264], "ζ = 3/2": [24, 28, 31, 39, 41, 42, 44, 47, 49, 55, 58, 61, 64, 67, 75, 76, 82, 82, 83, 86, 89, 89, 90, 92, 93, 94, 94, 97, 100, 100, 104, 105, 107, 112, 113, 114, 115, 115, 118, 124, 125, 125, 127, 128, 130, 138, 144, 144, 144, 145, 156, 158, 175, 176, 229, 234, 243, 253, 258, 267]}, "(ζ, ζ, 0)": {"ζ = 0": [0, 0, 0, 35, 35, 46, 52, 55, 56, 56, 58, 58, 64, 65, 73, 75, 76, 79, 81, 85, 86, 86, 91, 92, 94, 94, 100, 104, 105, 108, 108, 109, 111, 111, 111, 111, 114, 119, 121, 122, 123, 123, 127, 127, 138, 140, 140, 145, 148, 148, 153, 160, 174, 175, 220, 233, 240, 244, 250, 268], "ζ = 1/3*": [22, 31, 33, 36, 40, 45, 46, 50, 50, 53, 54, 59, 61, 67, 73, 75, 77, 80, 84, 87, 88, 90, 90, 90, 94, 97, 97, 99, 101, 101, 106, 107, 107, 110, 113, 113, 117, 117, 118, 124, 124, 125, 125, 130, 131, 136, 143, 144, 145, 146, 155, 159, 175, 176, 227, 235, 244, 250, 254, 267], "ζ = 1/2": [24, 28, 31, 39, 41, 42, 44, 47, 49, 55, 58, 61, 64, 67, 75, 76, 82, 82, 83, 86, 89, 89, 90, 92, 93, 94, 94, 97, 100, 100, 104, 105, 107, 112, 113, 114, 115, 115, 118, 124, 125, 125, 127, 128, 130, 138, 144, 144, 144, 145, 156, 158, 175, 176, 229, 234, 243, 253, 258, 267]}, "(0, 0, ζ)": {"ζ = 0": [0, 0, 0, 35, 35, 46, 52, 55, 56, 56, 58, 58, 64, 64, 74, 75, 75, 79, 81, 85, 86, 86, 91, 91, 94, 94, 104, 104, 104, 105, 108, 108, 109, 111, 111, 111, 111, 119, 119, 121, 123, 123, 127, 127, 140, 140, 145, 145, 147, 148, 148, 153, 174, 175, 233, 240, 240, 249, 250, 250], "ζ = 3/4*": [25, 25, 33, 34, 34, 43, 50, 50, 50, 50, 55, 55, 69, 69, 76, 76, 78, 84, 84, 84, 85, 88, 91, 91, 95, 95, 99, 99, 101, 103, 105, 105, 107, 109, 112, 112, 118, 119, 119, 121, 124, 124, 127, 127, 137, 137, 144, 144, 145, 145, 147, 156, 175, 175, 231, 244, 244, 248, 258, 258], "ζ = 3/2": [37, 37, 37, 37, 44, 44, 49, 49, 49, 49, 49, 49, 73, 73, 73, 73, 84, 84, 86, 86, 86, 86, 92, 92, 95, 95, 95, 95, 96, 96, 104, 104, 108, 108, 108, 108, 123, 123, 123, 123, 124, 124, 128, 128, 128, 128, 145, 145, 145, 145, 152, 152, 176, 176, 240, 240, 256, 256, 256, 256]}}, "density_of_states": {"bin_width_cm-1": 20, "percent_of_modes": [1, 7, 13, 9, 18, 18, 12, 10, 3, 0, 0, 3, 5, 2]}, "mean_frequency_cm-1": 112, "mean_frequency_by_element_cm-1": {"K": 106, "V": 213, "Br": 97}, "debye_temperature_of_the_mean_frequency_K": 214, "widest_gap_cm-1": 44, "branch_groups": [{"branches": 52, "range_cm-1": [0, 160], "kinetic_energy_percent": {"Br": 64, "K": 34}}, {"branches": 2, "range_cm-1": [174, 176], "kinetic_energy_percent": {"Br": 93}}, {"branches": 6, "range_cm-1": [220, 268], "kinetic_energy_percent": {"V": 80, "Br": 18}}], "zero_point_energy_meV_per_atom": 20.7, "vibrational_free_energy_meV_per_atom": {"50 K": 19, "100 K": 12, "200 K": -17, "298 K": -57, "600 K": -226, "1000 K": -509}, "vibrational_entropy_J_per_K_mol_atoms": {"50 K": 8.2, "100 K": 19.6, "200 K": 34.8, "298 K": 44.3, "600 K": 61.4, "1000 K": 74.1}, "isochoric_heat_capacity_J_per_K_mol_atoms": {"50 K": 12.6, "100 K": 19.8, "200 K": 23.4, "298 K": 24.2, "600 K": 24.8, "1000 K": 24.9}, "isochoric_specific_heat_at_298_K_J_per_g_K": 0.374, "mean_on_site_force_constant_N_per_m": {"K": 29, "V": 151, "Br": 55}, "rms_displacement_along_one_axis_at_298_K_Å": {"K": 0.177, "V": 0.126, "Br": 0.158}, "rms_displacement_along_one_axis_at_0_K_Å": {"K": 0.069, "V": 0.047, "Br": 0.054}, "rms_displacement_by_axis_at_298_K_Å": {"K": {"c": 0.195, "perpendicular to c": 0.167}, "V": {"c": 0.139, "perpendicular to c": 0.118}, "Br": {"c": 0.168, "perpendicular to c": 0.153}}}, "ground_state": {"method": "r²SCAN+U+rVV10", "program": "dft", "energy_above_hull_meV_per_atom": 0, "magnetic_order": "antiferromagnetic", "kind_of_order_is_decided_in_this_method": false}, "notes_on_the_results": {"notes": ["The zone's boundary is listed only where a wave doubles the cell. The softest mode there has 78% of its kinetic energy on Br and 22% on K.", "The forces are those of its calculated antiferromagnetic order at 0 K.", "The remaining notes are on the crystal's structure and ground state.", "An estimate puts this formula's other structure higher. It rests on a stored DFT result in the DFT code's r²SCAN+U, shifted by a fit to the scale of the DFT code's r²SCAN+U+rVV10. Only the shift depends on a structure that a learned potential relaxed.", "The magnetic order is undecided, since the lowest states are too close to rank with confidence. The spins lie 7.2 Å or more apart and hardly couple, so they would be paramagnetic at all but the lowest temperatures.", "The gap depends on the order: in r²SCAN+U+rVV10 and on the same k-points, another state, with a net moment of 2.0 μB per formula unit, has a gap that is 0.12 eV narrower."]}, "run_times": {"this_property": ["r²SCAN+U+rVV10 single point, 50 runs (spin-polarised): from 12 s (20 atoms, 4×4×4 k-mesh) to 13 min (40 atoms, 32 k-points) on 16 vCPUs, summing to 2.7 h.", "PBEsol+U single point, 4 runs (20 atoms, 3×3×3 k-mesh, spin-polarised): from 29 s (light settings) to 37 s on 4 vCPUs (Intel Xeon), summing to 2.2 min.", "PBEsol+U single point (20 atoms, 54 k-points, spin-polarised): 15 s on 16 vCPUs (Intel Xeon).", "PBEsol+U search for the lowest filling of the orbitals, 2 runs (20 atoms, 4 k-points, spin-polarised, light settings): 14 to 95 s each on 4 vCPUs (Intel Xeon).", "PBEsol+U relaxation (20 atoms, 3×3×3 k-mesh, spin-polarised, 6 steps): 10 s on 16 vCPUs (Intel Xeon).", "PBEsol+U single point with band energies, 4 runs (20 atoms, 54 k-points, spin-polarised): from 12 s (bands at 19 k-points) to 38 s (bands at 57 k-points) on 16 vCPUs (Intel Xeon), summing to 2.0 min.", "PBEsol+U DFPT permittivity and Born charges with their ground state (20 atoms, 3×3×3 k-mesh, further k-points of its own for the field's response, spin-polarised): 2.0 min on 16 vCPUs (Intel Xeon).", "phonopy, phonon spectrum and thermal properties from given force constants (20 atoms): 3 s on 4 vCPUs (AMD EPYC).", "phonopy, phonon density of states from given force constants (20 atoms): 2 s on 4 vCPUs (AMD EPYC).", "phonopy, phonon dispersion from given force constants (20 atoms): 1 s on 4 vCPUs (AMD EPYC).", "Together these used 44 vCPU-hours."]}}